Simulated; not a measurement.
{"series": "Ions by the loss of H from WH₅₋ₙClₙ, in the gas", "what_changes": "the number of H ligands that Cl replaces, n", "about": "These values are gathered from the members' own records, and the series may have further members that aren't given here. A pair of members is compared in the methods that have both. The methods disagree on it if two put it in opposite orders, each by more than any stated margin, and it's otherwise too close to tell if one is within that margin. Signs are counted likewise. A percentage is null where the mean size is within the margin. Agreement between methods doesn't show that they're right.", "quantities": [{"quantity": "the threshold at 0 K of dissociative attachment, with the electron on what is lost, in eV", "methods_and_checks": ["A threshold is the least energy that an electron has to bring for the parts at rest, with no barrier or resonance calculated, and a negative one means that the step gives out energy. Single points in PySCF, in a triple-zeta basis with diffuse functions (quadruple zeta for CCSD(T)), on ωB97X-D3(BJ) structures, with a shared spin–orbit shift and, unless the value is vertical, zero-point energy. A member may never have been made. Each ion has the lowest form that any start reached. Other isomers weren't searched for, and may lie lower. Thresholds of attachment aren't checked against measurements."], "members": [{"member": "e⁻ + WH5 → WH4 + H⁻", "ωB97M-V": 1.51, "PBE0-D3(BJ)": 1.69, "r²SCAN-D4": 1.65, "B2GP-PLYP-D3(BJ)": 1.78, "CCSD(T)": 1.65}, {"member": "e⁻ + WH2Cl3 → WHCl3 + H⁻", "note": "WH2Cl3 keeps 1 imaginary mode, of up to 92i cm⁻¹, which pushing the atoms that way didn't remove.", "ωB97M-V": 1.36, "PBE0-D3(BJ)": 1.55, "r²SCAN-D4": 1.54, "B2GP-PLYP-D3(BJ)": 1.65, "CCSD(T)": 1.48}, {"member": "e⁻ + WHCl4 → WCl4 + H⁻", "ωB97M-V": 1.06, "PBE0-D3(BJ)": 1.25, "r²SCAN-D4": 1.25, "B2GP-PLYP-D3(BJ)": 1.37, "CCSD(T)": 1.19}], "agreement": {"margin": 0.05, "all methods": {"on_each_member's_sign": {"agree": 3, "disagree": 0}, "on_each_pair's_order": {"agree": 3, "disagree": 0}}, "PBE0-D3(BJ) against ωB97M-V": {"on_each_member's_sign": {"agree": 3, "disagree": 0}, "on_each_pair's_order": {"agree": 3, "disagree": 0}, "mean_difference": 0.187, "mean_absolute_difference_as_percent_of_the_mean_size": 14.2, "mean_absolute_difference_in_changes_between_members_as_percent_of_their_mean_size": 2.2}, "r²SCAN-D4 against ωB97M-V": {"on_each_member's_sign": {"agree": 3, "disagree": 0}, "on_each_pair's_order": {"agree": 3, "disagree": 0}, "mean_difference": 0.17, "mean_absolute_difference_as_percent_of_the_mean_size": 13.0, "mean_absolute_difference_in_changes_between_members_as_percent_of_their_mean_size": 11.1}, "B2GP-PLYP-D3(BJ) against ωB97M-V": {"on_each_member's_sign": {"agree": 3, "disagree": 0}, "on_each_pair's_order": {"agree": 3, "disagree": 0}, "mean_difference": 0.29, "mean_absolute_difference_as_percent_of_the_mean_size": 22.1, "mean_absolute_difference_in_changes_between_members_as_percent_of_their_mean_size": 8.9}, "CCSD(T) against ωB97M-V": {"on_each_member's_sign": {"agree": 3, "disagree": 0}, "on_each_pair's_order": {"agree": 3, "disagree": 0}, "mean_difference": 0.13, "mean_absolute_difference_as_percent_of_the_mean_size": 9.9, "mean_absolute_difference_in_changes_between_members_as_percent_of_their_mean_size": 4.4}}}, {"quantity": "the threshold at 0 K of dissociative ionisation, in eV", "methods_and_checks": ["A threshold is the least energy that an electron has to bring for the parts at rest, with no barrier or resonance calculated, and a negative one means that the step gives out energy. Single points in PySCF, in a triple-zeta basis with diffuse functions (quadruple zeta for CCSD(T)), on ωB97X-D3(BJ) structures, with a shared spin–orbit shift and, unless the value is vertical, zero-point energy. A member may never have been made. Each ion has the lowest form that any start reached. Other isomers weren't searched for, and may lie lower. The check that follows covers only the members that are marked as within it. On 16 measured thresholds of dissociative ionisation (of halomethanes, three hydrides and three carbonyls), ωB97M-V is off by a mean of 0.25 eV (2.1%), which passes the limit of 3% that was set beforehand, as do its trends."], "members": [{"member": "e⁻ + WH5 → WH4⁺ + H + 2 e⁻", "ωB97M-V": 11.18, "PBE0-D3(BJ)": 11.21, "r²SCAN-D4": 11.34, "B2GP-PLYP-D3(BJ)": 11.17, "CCSD(T)": 11.27}, {"member": "e⁻ + WH2Cl3 → WHCl3⁺ + H + 2 e⁻", "note": "WH2Cl3 keeps 1 imaginary mode, of up to 92i cm⁻¹, which pushing the atoms that way didn't remove.", "ωB97M-V": 10.45, "PBE0-D3(BJ)": 10.34, "r²SCAN-D4": 10.31, "B2GP-PLYP-D3(BJ)": 10.27, "CCSD(T)": 10.43}, {"member": "e⁻ + WHCl4 → WCl4⁺ + H + 2 e⁻", "ωB97M-V": 10.08, "PBE0-D3(BJ)": 9.93, "r²SCAN-D4": 9.89, "B2GP-PLYP-D3(BJ)": 9.86, "CCSD(T)": 10.04}], "agreement": {"margin": 0.05, "all methods": {"on_each_member's_sign": {"agree": 3, "disagree": 0}, "on_each_pair's_order": {"agree": 3, "disagree": 0}}, "PBE0-D3(BJ) against ωB97M-V": {"on_each_member's_sign": {"agree": 3, "disagree": 0}, "on_each_pair's_order": {"agree": 3, "disagree": 0}, "mean_difference": -0.0767, "mean_absolute_difference_as_percent_of_the_mean_size": 0.9, "mean_absolute_difference_in_changes_between_members_as_percent_of_their_mean_size": 16.4}, "r²SCAN-D4 against ωB97M-V": {"on_each_member's_sign": {"agree": 3, "disagree": 0}, "on_each_pair's_order": {"agree": 3, "disagree": 0}, "mean_difference": -0.0567, "mean_absolute_difference_as_percent_of_the_mean_size": 1.5, "mean_absolute_difference_in_changes_between_members_as_percent_of_their_mean_size": 31.8}, "B2GP-PLYP-D3(BJ) against ωB97M-V": {"on_each_member's_sign": {"agree": 3, "disagree": 0}, "on_each_pair's_order": {"agree": 3, "disagree": 0}, "mean_difference": -0.137, "mean_absolute_difference_as_percent_of_the_mean_size": 1.3, "mean_absolute_difference_in_changes_between_members_as_percent_of_their_mean_size": 19.1}, "CCSD(T) against ωB97M-V": {"on_each_member's_sign": {"agree": 3, "disagree": 0}, "on_each_pair's_order": {"agree": 3, "disagree": 0}, "mean_difference": 0.01, "mean_absolute_difference_as_percent_of_the_mean_size": 0.5, "mean_absolute_difference_in_changes_between_members_as_percent_of_their_mean_size": 11.8}}}, {"quantity": "the threshold at 0 K of dissociative attachment, with the electron on what remains, in eV", "methods_and_checks": ["A threshold is the least energy that an electron has to bring for the parts at rest, with no barrier or resonance calculated, and a negative one means that the step gives out energy. Single points in PySCF, in a triple-zeta basis with diffuse functions (quadruple zeta for CCSD(T)), on ωB97X-D3(BJ) structures, with a shared spin–orbit shift and, unless the value is vertical, zero-point energy. A member may never have been made. Each ion has the lowest form that any start reached. Other isomers weren't searched for, and may lie lower. Thresholds of attachment aren't checked against measurements."], "members": [{"member": "e⁻ + WH5 → WH4⁻ + H", "ωB97M-V": 1.32, "PBE0-D3(BJ)": 1.32, "r²SCAN-D4": 1.45, "B2GP-PLYP-D3(BJ)": 1.41, "CCSD(T)": 1.35}, {"member": "e⁻ + WH2Cl3 → WHCl3⁻ + H", "note": "WH2Cl3 keeps 1 imaginary mode, of up to 92i cm⁻¹, which pushing the atoms that way didn't remove.", "ωB97M-V": 0.19, "PBE0-D3(BJ)": 0.31, "r²SCAN-D4": 0.49, "B2GP-PLYP-D3(BJ)": 0.38, "CCSD(T)": 0.3}, {"member": "e⁻ + WHCl4 → WCl4⁻ + H", "ωB97M-V": -0.47, "PBE0-D3(BJ)": -0.29, "r²SCAN-D4": -0.03, "B2GP-PLYP-D3(BJ)": -0.22, "CCSD(T)": -0.35}], "agreement": {"margin": 0.05, "all methods": {"on_each_member's_sign": {"agree": 2, "disagree": 0, "too_close_to_tell": 1}, "on_each_pair's_order": {"agree": 3, "disagree": 0}}, "PBE0-D3(BJ) against ωB97M-V": {"on_each_member's_sign": {"agree": 3, "disagree": 0}, "on_each_pair's_order": {"agree": 3, "disagree": 0}, "mean_difference": 0.1, "mean_absolute_difference_as_percent_of_the_mean_size": 15.2, "mean_absolute_difference_in_changes_between_members_as_percent_of_their_mean_size": 10.1}, "r²SCAN-D4 against ωB97M-V": {"on_each_member's_sign": {"agree": 2, "disagree": 0, "too_close_to_tell": 1}, "on_each_pair's_order": {"agree": 3, "disagree": 0}, "mean_difference": 0.29, "mean_absolute_difference_as_percent_of_the_mean_size": 43.9, "mean_absolute_difference_in_changes_between_members_as_percent_of_their_mean_size": 17.3}, "B2GP-PLYP-D3(BJ) against ωB97M-V": {"on_each_member's_sign": {"agree": 3, "disagree": 0}, "on_each_pair's_order": {"agree": 3, "disagree": 0}, "mean_difference": 0.177, "mean_absolute_difference_as_percent_of_the_mean_size": 26.8, "mean_absolute_difference_in_changes_between_members_as_percent_of_their_mean_size": 8.9}, "CCSD(T) against ωB97M-V": {"on_each_member's_sign": {"agree": 3, "disagree": 0}, "on_each_pair's_order": {"agree": 3, "disagree": 0}, "mean_difference": 0.0867, "mean_absolute_difference_as_percent_of_the_mean_size": 13.1, "mean_absolute_difference_in_changes_between_members_as_percent_of_their_mean_size": 5.0}}}]}